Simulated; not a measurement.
{"formula": "Ta3Si", "space_group": "P4_2/n", "property": "electric field gradients and quadrupole couplings", "method": {"name": "r²SCAN", "program": "dft", "known_error": "In our tests on 74 crystals, 83 quadrupole couplings of various elements lay typically 10% from the measured ones, and within 25% four times in five, though small ones can be far off."}, "notes": ["The gradients are for atoms at rest. Vzz is the tensor's principal value of largest size. A coupling is the size of eQVzz/h, for the isotope's tabulated quadrupole moment Q (Stone, IAEA, INDC(NDS)-0833, 2021). A site's number counts its element's sites in the structure's order.", "Spin–orbit coupling is left out, which can move the gradients at and beside Ta. In our tests it moved some heavy elements' by next to nothing, and Bi's in Bi₂Se₃ by over half."], "caution": "Some of these results are doubtful; see the notes after them.", "values": {"sites": {"Ta1": {"Vzz_1e21_V_per_m2": -15.4, "asymmetry": 0.77, "Vzz_axis": "at 71° to its shortest bond (to Si)", "isotope": "181Ta", "quadrupole_coupling_size_MHz": 1180, "highest_NQR_line_MHz": 237}, "Ta2": {"Vzz_1e21_V_per_m2": -26.5, "asymmetry": 0.38, "Vzz_axis": "at 60° to its shortest bond (to Si)", "isotope": "181Ta", "quadrupole_coupling_size_MHz": 2031, "highest_NQR_line_MHz": 429}, "Ta3": {"Vzz_1e21_V_per_m2": 14.7, "asymmetry": 0.24, "Vzz_axis": "at right angles to c", "isotope": "181Ta", "quadrupole_coupling_size_MHz": 1124, "highest_NQR_line_MHz": 239}, "Si": {"Vzz_1e21_V_per_m2": 1.85, "asymmetry": 0.36}}}, "structure": {"origin_choice": 2, "cell": {"a": 10.168, "c": 5.194}, "sites": [["Ta", "8g", 0.0364, 0.563, 0.2357], ["Ta", "8g", 0.104, 0.2312, 0.0244], ["Ta", "8g", 0.1496, 0.6641, 0.7188], ["Si", "8g", 0.045, 0.2194, 0.5309]], "relaxed_in": "r²SCAN", "starting_structure": "a calculated one from the Materials Project"}, "ground_state": {"method": "r²SCAN", "program": "dft", "energy_above_hull_meV_per_atom": 0, "magnetic_order": "none"}, "notes_on_the_results": {"notes": ["By Löwdin's projections, Ta1's d orbitals hold 4.12 electrons, and dxy + dx²−y² − (dxz + dyz)/2 − dz² is −0.10, with z along the axis of Vzz; Ta2's d orbitals hold 4.15 electrons, and dxy + dx²−y² − (dxz + dyz)/2 − dz² is −0.15, with z along the axis of Vzz; Ta3's d orbitals hold 4.07 electrons, and dxy + dx²−y² − (dxz + dyz)/2 − dz² is −0.01, with z along the axis of Vzz. These counts move charge from anions to cations, so they compare only between sites with like neighbours, and to about 0.03 electron. A positive imbalance makes Vzz more positive, but uneven p orbitals, which aren't counted, often outweigh it.", "At Si, a coarser mesh of k-points may change the gradient by up to a quarter, or by 0.04 × 10²¹ V/m² where it is small.", "The remaining notes are on the crystal's structure and ground state.", "Learned potentials relaxed some other structures of this formula and put them higher, and DFT didn't calculate them, so one may still be lower."]}, "run_times": {"this_property": ["r²SCAN single point with electric field gradients, 2 runs (32 atoms): 12 s (180 k-points) and 16 s (90 k-points) on 16 vCPUs (AMD EPYC).", "r²SCAN single point (32 atoms, 160 k-points): 47 s on 16 vCPUs (Intel Xeon).", "Together these used 20 vCPU-minutes."]}}